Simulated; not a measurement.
{"formula": "CuRh2Se4", "space_group": "Fd-3m", "property": "Bader charges", "method": {"name": "r²SCAN, with Bader's analysis of the density", "program": "our DFT code", "known_error": "In our tests on over 100 crystals, our DFT code's and VASP's mean charges of an element differed by 0.01 e in the median, and by about 0.3 e at most, in perchlorates, where our DFT code's match a calculation with all the electrons."}, "notes": ["A Bader charge is not an oxidation state: in a salt it's usually smaller, and in an alloy it also counts how the atoms share the space.", "Our own script averages the atoms' charges, and gives any maximum of the density on a bond between two like atoms of a non-metal or metalloid to those atoms.", "Electrons between the atoms, as in an electride, count as an atom's unless the density has a maximum there."], "structure": {"origin_choice": 2, "cell": {"a": 10.303}, "sites": [["Cu", "8a", 0.125, 0.125, 0.125], ["Rh", "16d", 0.5, 0.5, 0.5], ["Se", "32e", 0.259, 0.259, 0.259]], "relaxed_in": "r²SCAN", "starting_structure": "a calculated one from the Materials Project"}, "values": {"mean_charges_e": {"Cu": 0.46, "Rh": 0.35, "Se": -0.29}, "mean_basin_volumes_Å3": {"Cu": 15.4, "Rh": 15.2, "Se": 22.7}}, "ground_state": {"method": "r²SCAN", "program": "our DFT code", "energy_above_hull_meV_per_atom": 0, "magnetic_order": "none"}, "run_times": {"this_property": ["Our DFT code, r²SCAN single point with Bader charges (14 atoms, 7×7×7 k-mesh): 26 s on 4 vCPUs (AMD EPYC)."]}}